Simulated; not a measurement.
{"formula": "HgF2", "space_group": "Fm-3m", "property": "relaxed structure and ground state", "method": {"name": "SCAN", "program": "VASP 6.6.1", "in_general": "The crystal is relaxed with density functional theory in VASP, a plane-wave PAW code, using SCAN, a meta-GGA functional, with spin. DFT starts from a learned potential's guess (PET-MAD or PET-OMat) where that lies near the starting structure, and from the starting structure too where the guess goes far. A few collinear magnetic orders are tried wherever a moment survives, and the relaxation keeps the starting symmetry unless such an order lowers it. All this is at 0 K, for perfectly ordered crystals, without zero-point energy, spin–orbit coupling, a Hubbard U or long-range dispersion forces. VASP gives the energies, forces and stresses, and our own optimiser moves the atoms and the cell, with the stress corrected for the finite cutoff."}, "values": {"volume_Å3_per_atom": 14.14, "density_g_per_cm3": 9.34, "formation_energy_eV_per_atom": -1.546, "band_gap_eV": 1.31, "least_direct_gap_eV": 1.31, "magnetic_order": "none"}, "structure": {"cell": {"a": 5.537}, "sites": [["Hg", "4a", 0, 0, 0], ["F", "8c", 0.25, 0.25, 0.25]], "relaxed_in": "SCAN", "starting_structure": "a measured one from the Crystallography Open Database", "before_relaxation": {"space_group": "Fm-3m", "cell": {"a": 5.54}, "sites": [["Hg", "4a", 0, 0, 0], ["F", "8c", 0.25, 0.25, 0.25]]}}, "measured": ["Measured at an unlisted temperature: a = 5.540 Å (Ebert and Woitinek, Zeitschrift für anorganische und allgemeine Chemie, 1933; COD 1010580). Cells that old were often given in kX units, and so may be 0.2% too short. The relaxed volume is 0.2% smaller."], "notes_on_the_results": {"notes": ["Relaxed HgF₂: space group Fm-3m, 3 atoms in the primitive cell, 14.14 Å³ per atom, 9.34 g/cm³", "Neighbours: Hg has 8 F at 2.40 Å [HgF₈ cube]. F has 4 Hg at 2.40 Å. The shortest Hg–Hg distance is 3.92 Å.", "Formation energy: −1.546 eV per atom, from simple cubic Hg (space group Pm-3m; SCAN puts this form 1 meV per atom lower than α-Hg) and F₂ molecules.", "Magnetism: no moments survive from a start with parallel spins.", "Band gap (SCAN): 1.31 eV, direct, at Γ."]}, "run_times": {"this_calculation": ["VASP, SCAN single point (3 atoms, 5×5×5 k-mesh, spin-polarised, light settings): 18 s on 4 vCPUs (AMD EPYC).", "The learned potential PET-OMat, finite-difference Hessian to precondition DFT's relaxation, 2 runs (3 atoms): 8 to 15 s each on 4 vCPUs.", "VASP, SCAN relaxation, 2 runs (3 atoms, 3 steps): 40 s (5×5×5 k-mesh) and 54 s (8×8×8 k-mesh) on 4 vCPUs (AMD EPYC).", "VASP, SCAN single point with band energies (3 atoms, 6×6×6 k-mesh, bands at 70 k-points): 44 s on 4 vCPUs (AMD EPYC).", "Together these used 12 vCPU-minutes."]}}